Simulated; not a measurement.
{"formula": "SrP7", "space_group": "P2_1/c", "property": "electronic permittivity and Born charges", "method": {"name": "HSE06 perturbation theory, with the ions held, on the structure from r²SCAN", "program": "dft", "known_error": "In our tests of HSE06 on 19 crystals without moments, the electronic permittivity was typically 2% from the measured one, and at worst 35% too low."}, "notes": ["The indices and the reflectance, at normal incidence, hold well below the gap and above the vibrations, and the polarisability is by Clausius and Mossotti's relation. A single permittivity is a mean over directions, and the single index and the reflectance follow from the mean electronic permittivity. The principal indices are listed lowest first, and the birefringence is their spread.", "Tensors have x along a and y in the plane of a and b, and a Born tensor is that of the atom at its site's listed position, with a row for each direction of the field. An element's sites are numbered in the structure's order.", "The structure's stability wasn't tested in HSE06.", "The remaining notes are on the crystal's structure and ground state.", "The gap in r²SCAN is typically 20 to 30% too narrow, by our tests."], "caution": "Some of these results are doubtful; see the notes after them.", "structure": {"cell": {"a": 10.847, "b": 5.758, "c": 13.675, "beta": 124.22}, "sites": [["Sr", "4e", 0.2475, 0.1066, 0.2868], ["P", "4e", 0.0003, 0.537, 0.9199], ["P", "4e", 0.0432, 0.2033, 0.8699], ["P", "4e", 0.2125, 0.0526, 0.0433], ["P", "4e", 0.2157, 0.7053, 0.975], ["P", "4e", 0.3708, 0.5936, 0.277], ["P", "4e", 0.4119, 0.5638, 0.1378], ["P", "4e", 0.4167, 0.2163, 0.0708]], "relaxed_in": "r²SCAN", "starting_structure": "a guess, made by putting other elements into another crystal's structure, and relaxing or resizing it with learned potentials"}, "values": {"electronic_permittivity": 8.54, "refractive_index": 2.92, "principal_refractive_indices": [2.563, 3.081, 3.089], "birefringence": 0.526, "reflectance_below_the_gap": 0.24, "electronic_polarisability_Å3_per_formula_unit": 30.1, "electronic_permittivity_tensor": [[7.9, 0, 1.48], [0, 9.49, 0], [1.48, 0, 8.21]], "born_charges_e": [{"site": "Sr", "mean": 2.52, "tensor": [[2.72, -0.03, -0.19], [0.08, 2.22, -0.07], [-0.18, 0.2, 2.62]]}, {"site": "P1", "mean": -0.03, "tensor": [[0.23, -0.18, -0.02], [0.08, -0.03, 0.41], [-0.04, 0.17, -0.3]]}, {"site": "P2", "mean": -1.18, "tensor": [[-1.35, -0.24, -0.19], [-0.28, -1.25, -0.12], [-0.32, -0.18, -0.94]]}, {"site": "P3", "mean": -0.1, "tensor": [[0.04, 0.2, 0.18], [0.23, -0.08, -0.36], [0.25, -0.26, -0.26]]}, {"site": "P4", "mean": 0.03, "tensor": [[-0.34, 0.4, 0.35], [0.25, 0.58, -0.15], [0.03, 0.09, -0.14]]}, {"site": "P5", "mean": -1.06, "tensor": [[-0.63, 0.2, -0.24], [0.53, -1.46, -0.18], [0.25, 0.1, -1.09]]}, {"site": "P6", "mean": -0.03, "tensor": [[-0.66, -0.54, -0.25], [-0.78, 0.3, 0.05], [-0.36, -0.12, 0.28]]}, {"site": "P7", "mean": -0.15, "tensor": [[0, -0.12, 0.36], [-0.07, -0.28, -0.23], [0.36, -0.06, -0.16]]}]}, "ground_state": {"method": "r²SCAN", "program": "dft", "energy_above_hull_meV_per_atom": 0, "magnetic_order": "none"}, "notes_on_the_results": {"notes": ["Those differ slightly, which adds to the error of any difference between the runs, and can by itself fail a check.", "The field's first k-mesh was too coarse, so HSE06's response is from a finer one.", "Where the gap without exact exchange is narrow or closed, as it is here, HSE06's electronic permittivity can be far off."]}, "run_times": {"this_property": ["HSE06 single point (32 atoms, 9 k-points): 12 s on 16 vCPUs (AMD EPYC).", "HSE06 DFPT permittivity and Born charges with their ground state (32 atoms, 9 k-points): 22 min on 32 vCPUs (Intel Xeon).", "r²SCAN DFPT permittivity and Born charges with their ground state (32 atoms, 9 k-points): 1.9 min on 16 vCPUs (Intel Xeon).", "r²SCAN DFPT permittivity and Born charges with their ground state (32 atoms, 24 k-points, further k-points of its own for the field's response): 57 s on 16 vCPUs (AMD EPYC).", "HSE06 DFPT permittivity and Born charges with their ground state (32 atoms, 30 k-points, further k-points of its own for the field's response): 6.1 min on 32 vCPUs (Intel Xeon).", "Together these used 16 vCPU-hours."]}}